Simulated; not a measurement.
{"formula": "EuCo2Al9", "space_group": "P6/mmm", "property": "surface energy and work function", "of": {"face": "(0 0 0 1)", "terminations": ["EuCo2Al3, with 6 Al at 1.94 Å beneath it as cut", "6 Al, with EuCo2Al3 at 1.94 Å beneath it as cut"]}, "method": {"name": "r²SCAN on a slab", "program": "dft", "known_error": "In our r²SCAN tests on four faces of Fe and Ni, work functions were 0.25 to 1.0 eV too low, and Fe's mean surface energy matched measurement; other magnets' are untested."}, "notes": ["The slab was started in the crystal's magnetic order, and no other was tried at the face.", "The surface stress is rough: in our test on one face of a metal, it went from 0.8 to 1.9 N/m with the mesh and the thickness.", "The moments are sizes, for each element's outermost atoms, however deep those lie. Each is within a sphere whose radius is about 0.4 of its atom's shortest bond, so a change in that bond at the face changes the value by that alone.", "The cut breaks 22.7 Al–Al (2.80 Å), 11.3 Co–Al (2.52 Å), 11.3 Eu–Al (3.49 Å) and 1.9 Eu–Eu (3.88 Å) bonds per nm², for the two new faces together.", "The slab's two sides differ, so its energy and stress are their means, and any pair of numbers is in the order of the terminations.", "The slab is bare and stoichiometric. A learned potential (PET-OMat) chose its cut and starting positions, from which r²SCAN relaxed it, with its middle held. A reconstruction may have been missed, and no other thickness was tried.", "The remaining notes are on the crystal's structure and ground state.", "r²SCAN puts Eu's filled 4f levels too high, which narrows the gap of a compound of divalent Eu or closes it, and its volume can be 5% too small.", "r²SCAN can choose the wrong magnetic order in a metal."], "caution": "The crystal's structure or ground state is in some doubt; see the notes after the results.", "structure": {"cell": {"a": 7.818, "c": 3.882}, "sites": [["Eu", "1a", 0, 0, 0], ["Co", "2c", "1/3", "2/3", 0], ["Al", "3f", 0.5, 0, 0], ["Al", "6m", 0.2141, 0.4282, 0.5]], "relaxed_in": "r²SCAN", "starting_structure": "a measured one from the Crystallography Open Database", "slab": {"atoms": 36, "thickness_A": 11.6, "surface_cell": {"a": 7.82, "b": 7.82, "gamma": 120.0}}}, "values": {"mean_surface_energy_J_per_m2": 1.55, "work_function_eV": [4.19, 4.55], "mean_tensile_surface_stress_averaged_over_directions_N_per_m": 1.4, "outer_atoms_move_out_from_slab_middle_A": [{"Eu": -0.16, "Co": -0.17, "Al": 0.12}, {"Al": -0.07}], "moment_within_spheres_of_topmost_atoms_μB": [{"Eu": 6.95}, {"Eu": 6.91}], "their_moment_within_spheres_in_the_crystal_μB": [{"Eu": 6.92}, {"Eu": 6.92}]}, "ground_state": {"method": "r²SCAN", "program": "dft", "energy_above_hull_meV_per_atom": 0, "magnetic_order": "ferromagnetic", "kind_of_order_is_decided_in_this_method": false}, "notes_on_the_results": {"notes": ["The remaining notes are on the crystal's structure and ground state.", "The magnetic order is undecided, since the lowest states are too close to rank with confidence."]}, "run_times": {"this_property": ["The learned potential PET-OMat, first guess at the structure, which DFT may not use (12 atoms): 7 s on 4 vCPUs (AMD EPYC).", "The learned potential PET-OMat, screening and relaxations of candidate slabs, 3 runs (at most 96 atoms): from 70 s (1 face) to 3.1 min (9 faces) on 16 vCPUs (AMD EPYC), summing to 5.9 min.", "r²SCAN relaxation in a fixed cell, 5 runs (spin-polarised, cell with vacuum): from 82 s (36 atoms, 25 k-points, 5 steps) to 4.0 min (48 atoms, 30 k-points, 5 steps) on 16 vCPUs (Intel Xeon), summing to 12 min.", "r²SCAN single point, 9 runs (spin-polarised): from 12 s (12 atoms, 833 k-points) to 4.5 min (48 atoms, 56 k-points, cell with vacuum) on 16 vCPUs (Intel Xeon), summing to 19 min.", "Together these used 10 vCPU-hours.", "These runs were for 5 cuts of its faces together."]}}